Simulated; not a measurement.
{"formula": "C7H6Br2N4Zn", "space_group": "P2_1/c", "property": "band gap", "method": {"name": "HSE06, without phonons or spin–orbit coupling, but for the values that name the coupling", "program": "dft"}, "values": {"band_gap_eV": 4.23, "gap_type": "direct", "valence_top_at": "Γ", "conduction_bottom_at": "Γ", "least_direct_gap_eV": 4.23, "band_gap_with_spin_orbit_eV": 4.16}, "structure": {"cell": {"a": 6.686, "b": 18.111, "c": 8.531, "beta": 101.78}, "sites": [["Zn", "4e", 0.1073, 0.1383, 0.3295], ["C", "4e", 0.2772, 0.1141, 0.0314], ["C", "4e", 0.3025, 0.1333, 0.6739], ["C", "4e", 0.325, 0.582, 0.863], ["C", "4e", 0.3519, 0.5984, 0.7098], ["C", "4e", 0.4586, 0.1244, 0.807], ["C", "4e", 0.4821, 0.6963, 0.4367], ["C", "4e", 0.4872, 0.5915, 0.9908], ["N", "4e", 0.2863, 0.1471, 0.1693], ["N", "4e", 0.3297, 0.1164, 0.5273], ["N", "4e", 0.4218, 0.1433, 0.9601], ["N", "4e", 0.4377, 0.1994, 0.1903], ["H", "4e", 0.1561, 0.1565, 0.6849], ["H", "4e", 0.175, 0.0701, 0.9812], ["H", "4e", 0.1808, 0.5611, 0.8836], ["H", "4e", 0.2309, 0.591, 0.605], ["H", "4e", 0.3576, 0.7295, 0.4609], ["H", "4e", 0.4703, 0.5794, 0.1117], ["Br", "4e", 0.0465, 0.7489, 0.1158], ["Br", "4e", 0.1277, 0.5413, 0.2637]], "relaxed_in": "r²SCAN+rVV10", "starting_structure": "a measured one from the Crystallography Open Database"}, "ground_state": {"method": "r²SCAN+rVV10", "program": "dft", "energy_above_hull_meV_per_atom": 234, "band_gap_eV": 3.34, "magnetic_order": "none"}, "notes_on_the_results": {"notes": ["The gap with spin–orbit coupling is HSE06's, less the 0.07 eV that the coupling takes from the gap in r²SCAN on this structure.", "The remaining notes are on the crystal's structure and ground state.", "Its volume ends 6% smaller than in the measured structure from which it began. The calculation leaves out thermal and zero-point expansion."], "on_the_method": {"known_error": "In our tests on ten ionic halides to which it gave 4 to 6 eV, HSE06 was 1.1 to 2.6 eV narrower than the measured band gap."}}, "run_times": {"this_property": ["HSE06 single point with band energies (80 atoms, 6 k-points, bands at 8 k-points): 39 s on 32 vCPUs (AMD EPYC).", "r²SCAN single point, 2 runs (80 atoms): 13 s (12 k-points) and 22 s (48 k-points) on 16 vCPUs (AMD EPYC).", "r²SCAN single point with band energies, 2 runs (80 atoms, 12 k-points): 18 s (bands at 23 k-points) and 29 s (bands at 43 k-points) on 16 vCPUs (AMD EPYC).", "r²SCAN+SOC single point with band energies (80 atoms, 12 k-points, with a search for the band edges over many further k-points): 44 s on 16 vCPUs (AMD EPYC).", "Together these used 54 vCPU-minutes.", "Of these, the runs added for a study of the band edges with spin–orbit coupling (methods run: r²SCAN, r²SCAN+SOC) used 34 vCPU-minutes.", "A calculation may also rest on runs that weren't added for it."]}}